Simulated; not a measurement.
{"formula": "Sr2Pd4SnSi3", "space_group": "P-4m2", "property": "plasma frequency and Fermi velocity", "method": {"name": "r²SCAN", "program": "The DFT code and BoltzTraP2 26.3.1", "known_error": "In our tests on 28 metals, its plasma frequencies missed the measured ones by 13% in the median and were mostly too high, most of all in the magnets Fe and FeSn, at 1.7 and 2.6 times the measured."}, "notes": ["BoltzTraP2 interpolated the bands from 252 irreducible k-points. The sums over the Fermi surface are at 300 K, without spin–orbit coupling. The plasma frequency is Drude's, unscreened. All electrons are taken to have one mean free path λ, which isn't calculated. Correlations that make electrons heavier are left out."], "structure": {"cell": {"a": 4.348, "c": 10.37}, "sites": [["Sr", "2g", 0, 0.5, 0.2439], ["Pd", "1a", 0, 0, 0], ["Pd", "1b", 0.5, 0.5, 0], ["Pd", "2g", 0, 0.5, 0.6468], ["Sn", "1c", 0.5, 0.5, 0.5], ["Si", "1d", 0, 0, 0.5], ["Si", "2g", 0, 0.5, 0.885]], "relaxed_in": "r²SCAN", "starting_structure": "a calculated one from the Alexandria database"}, "values": {"plasma_frequency_eV": 4.87, "rms_fermi_velocity_1e5_m_per_s": 6.41, "resistivity_times_mean_free_path_1e-16_ohm_m2": 13.6, "lowest_plasma_frequency_eV": 3.08, "highest_plasma_frequency_eV": 5.55, "resistivity_times_mean_free_path_along_best_axis_1e-16_ohm_m2": 10.3, "resistivity_times_mean_free_path_along_worst_axis_1e-16_ohm_m2": 37.8}, "ground_state": {"method": "r²SCAN", "program": "dft", "energy_above_hull_meV_per_atom": 45, "magnetic_order": "none"}, "notes_on_the_results": {"notes": ["The plasma frequency is 5.55 eV in the ab plane and 3.08 along c, with a root mean square of 4.87. On their own k-mesh, these sums have 0.43 states per eV and atom at the Fermi level.", "The resistivity times λ is 10.3 × 10⁻¹⁶ Ω m² in the ab plane and 37.8 along c, with a harmonic mean of 13.6."]}, "run_times": {"this_property": ["r²SCAN single point with band energies (10 atoms, 256 k-points, bands at 50 k-points): 25 s on 4 vCPUs (AMD EPYC).", "r²SCAN single point with band energies, 4 runs (10 atoms, 256 k-points): from 14 s (bands at 115 k-points) to 31 s (bands at 320 k-points) on 16 vCPUs (AMD EPYC), summing to 86 s.", "BoltzTraP2, band interpolation and Boltzmann transport, 3 runs (10 atoms, 7 bands): from 6 s (50 irreducible k-points) to 8 s (115 irreducible k-points) on 4 vCPUs (AMD EPYC), summing to 21 s.", "Together these used 26 vCPU-minutes."]}}